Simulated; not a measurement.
{"formula": "ScPd5Zn4", "space_group": "P4/mmm", "property": "electric field gradients and quadrupole couplings", "method": {"name": "r²SCAN", "program": "our DFT code", "known_error": "In our tests on 74 crystals, 83 quadrupole couplings of various elements lay typically 10% from the measured ones, and within 25% four times in five, though small ones can be far off."}, "notes": ["The gradients are for atoms at rest. Vzz is the tensor's principal value of largest size. A coupling is the size of eQVzz/h, for the isotope's tabulated quadrupole moment Q (Stone, IAEA, INDC(NDS)-0833, 2021). A site's number counts its element's sites in the structure's order."], "caution": "Some of these results are doubtful; see the notes after them.", "structure": {"cell": {"a": 3.185, "c": 14.486}, "sites": [["Sc", "1a", 0, 0, 0], ["Pd", "1d", 0.5, 0.5, 0.5], ["Pd", "2h", 0.5, 0.5, 0.1092], ["Pd", "2h", 0.5, 0.5, 0.3046], ["Zn", "2g", 0, 0, 0.2101], ["Zn", "2g", 0, 0, 0.4025]], "relaxed_in": "r²SCAN", "starting_structure": "a calculated one from the Alexandria database"}, "values": {"sites": {"Sc": {"Vzz_1e21_V_per_m2": 1.55, "asymmetry": 0.0, "Vzz_axis": "along c (towards a neighbouring Zn)", "isotope": "45Sc", "quadrupole_coupling_size_MHz": 8.26, "highest_NQR_line_MHz": 1.77}, "Pd1": {"Vzz_1e21_V_per_m2": -3.21, "asymmetry": 0.0, "isotope": "105Pd", "quadrupole_coupling_size_MHz": 51.2, "highest_NQR_line_MHz": 15.4}, "Pd2": {"Vzz_1e21_V_per_m2": -3.43, "asymmetry": 0.0, "isotope": "105Pd", "quadrupole_coupling_size_MHz": 54.7, "highest_NQR_line_MHz": 16.4}, "Pd3": {"Vzz_1e21_V_per_m2": -2.24, "asymmetry": 0.0, "isotope": "105Pd", "quadrupole_coupling_size_MHz": 35.8, "highest_NQR_line_MHz": 10.7}, "Zn1": {"Vzz_1e21_V_per_m2": 0.59, "asymmetry": 0.0, "isotope": "67Zn", "quadrupole_coupling_size_MHz": 1.73, "highest_NQR_line_MHz": 0.52}, "Zn2": {"Vzz_1e21_V_per_m2": 0.68, "asymmetry": 0.0, "isotope": "67Zn", "quadrupole_coupling_size_MHz": 2.0, "highest_NQR_line_MHz": 0.6}}}, "ground_state": {"method": "r²SCAN", "program": "our DFT code", "energy_above_hull_meV_per_atom": 34, "magnetic_order": "none"}, "notes_on_the_results": {"notes": ["The gradient at Pd1, Pd2 and Pd3 is what is left of large parts that cancel. In our repeats of gradients over 0.3 × 10²¹ V/m² that passed our other checks, our DFT code's and VASP's sizes differed by over a quarter at 3 of 36 sites of Pd and 12 of 55 of Pt.", "At Pd1, Pd2, Pd3, Zn1 and Zn2, a coarser mesh of k-points may change the gradient by up to a quarter, or by 0.04 × 10²¹ V/m² where it is small."]}, "run_times": {"this_property": ["Our DFT code, r²SCAN single point with electric field gradients (10 atoms, 2,592 k-points): 17 s on 16 vCPUs (AMD EPYC).", "Our DFT code, r²SCAN single point with electric field gradients (10 atoms, 1,176 k-points): 44 s on 4 vCPUs (Intel Xeon).", "Together these used 7.5 vCPU-minutes."]}}